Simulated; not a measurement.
{"formula": "La4Co2Ag", "space_group": "Cmcm", "property": "plasma frequency and Fermi velocity", "method": {"name": "r²SCAN", "program": "The DFT code and BoltzTraP2 26.3.1", "known_error": "In our tests on 28 metals, its plasma frequencies missed the measured ones by 13% in the median and were mostly too high, most of all in the magnets Fe and FeSn, at 1.7 and 2.6 times the measured."}, "notes": ["BoltzTraP2 interpolated the bands from 1877 irreducible k-points. The sums over the Fermi surface are at 300 K, without spin–orbit coupling. The plasma frequency is Drude's, unscreened. All electrons are taken to have one mean free path λ, which isn't calculated. Correlations that make electrons heavier are left out.", "The remaining notes are on the crystal's structure and ground state.", "r²SCAN puts the magnetic metals Cr, Fe and Co too low in energy beside many of their compounds, so one that has been made can seem unstable, most of all where that element is among its competing phases."], "values": {"plasma_frequency_eV": 2.15, "rms_fermi_velocity_1e5_m_per_s": 2.44, "resistivity_times_mean_free_path_1e-16_ohm_m2": 28.2, "lowest_plasma_frequency_eV": 1.52, "highest_plasma_frequency_eV": 2.74, "resistivity_times_mean_free_path_along_best_axis_1e-16_ohm_m2": 18.0, "resistivity_times_mean_free_path_along_worst_axis_1e-16_ohm_m2": 49.3}, "structure": {"cell": {"a": 4.685, "b": 11.945, "c": 13.287}, "sites": [["La", "4a", 0, 0, 0], ["La", "4c", 0, 0.4103, 0.25], ["La", "8f", 0, 0.2806, 0.6042], ["Co", "8f", 0, 0.3961, 0.0453], ["Ag", "4c", 0, 0.1063, 0.25]], "relaxed_in": "r²SCAN", "starting_structure": "a calculated one from the Alexandria database"}, "ground_state": {"method": "r²SCAN", "program": "dft", "energy_above_hull_meV_per_atom": 76, "magnetic_order": "none"}, "notes_on_the_results": {"notes": ["The plasma frequency is 2.74 eV along a, 2.00 along c and 1.52 along b, with a root mean square of 2.15. On their own k-mesh, these sums have 0.78 states per eV and atom at the Fermi level.", "The resistivity times λ is 18.0 × 10⁻¹⁶ Ω m² along a, 32.7 along c and 49.3 along b, with a harmonic mean of 28.2."]}, "run_times": {"this_property": ["r²SCAN single point with band energies, 10 runs (14 atoms, 180 k-points): from 21 s (bands at 50 k-points) to 1.9 min (bands at 938 k-points) on 16 vCPUs (AMD EPYC), summing to 9.9 min.", "BoltzTraP2, band interpolation and Boltzmann transport, 5 runs (14 atoms): from 3 s (8 bands, 50 irreducible k-points) to 21 s (9 bands, 1,877 irreducible k-points) on 4 vCPUs (Intel Xeon), summing to 35 s.", "Together these used 2.7 vCPU-hours."]}}